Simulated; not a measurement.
{"formula": "Cs2RuCl2F4", "space_group": "Fmmm", "property": "band gap", "method": {"name": "HSE06, without phonons or spin–orbit coupling", "program": "dft", "known_error": "In our one test on a magnet of a 4d or 5d metal HSE06's gap was about 2 eV wider than the measured one, and in 44 magnetic insulators of 3d metals it missed by 0.7 eV on average."}, "notes": ["Whether the gap is direct is judged in the zone of the magnetic cell, which is twice as large as the crystal's primitive cell and folds its bands.", "The remaining notes are on the crystal's structure and ground state.", "r²SCAN can choose the wrong magnetic order, or give one to a crystal that really has none."], "caution": "The crystal's structure or ground state is in some doubt; see the notes after the results.", "values": {"band_gap_eV": 2.25, "gap_type": "indirect, but nearly direct", "least_direct_gap_eV": 2.27}, "structure": {"cell": {"a": 8.482, "b": 9.594, "c": 10.293}, "sites": [["Cs", "8f", 0.25, 0.25, 0.25], ["Ru", "4a", 0, 0, 0], ["Cl", "8g", 0.2761, 0, 0], ["F", "8h", 0, 0.1973, 0], ["F", "8i", 0, 0, 0.1904]], "relaxed_in": "r²SCAN", "starting_structure": "a calculated one from the Alexandria database"}, "ground_state": {"method": "r²SCAN", "program": "dft", "energy_above_hull_meV_per_atom": 9, "band_gap_eV": 0.62, "magnetic_order": "antiferromagnetic"}, "notes_on_the_results": {"notes": ["The remaining notes are on the crystal's structure and ground state.", "The crystal's relaxation began in space group I4/mmm with 9 atoms in the primitive cell, and didn't keep that symmetry.", "The ground state leaves out spin–orbit coupling, which is strong on Ru, and can change or remove the moments, and with them the order and any gap."]}, "run_times": {"this_property": ["HSE06 single point with band energies (18 atoms, 3×3×3 k-mesh, bands at 6 k-points, spin-polarised): 49 s on 16 vCPUs (Intel Xeon)."]}}